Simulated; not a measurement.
{"formula": "C6H8N2O3", "space_group": "P-1", "property": "Bader charges", "method": {"name": "r²SCAN+rVV10, with Bader's analysis of the density", "program": "our DFT code", "known_error": "In our tests on over 100 crystals, our DFT code's and VASP's mean charges of an element differed by 0.01 e in the median, and by about 0.3 e at most, in perchlorates, where our DFT code's match a calculation with all the electrons."}, "notes": ["Sites are numbered by element in the order of the structure's list, and are given only where an element's atoms differ by 0.05 e or more.", "A Bader charge is not an oxidation state: in a salt it's usually smaller, and in an alloy it also counts how the atoms share the space.", "Our own script averages the atoms' charges, and gives any maximum of the density on a bond between two like atoms of a non-metal or metalloid to those atoms.", "The remaining notes are on the crystal's structure and ground state.", "In a crystal of molecules, the gap in r²SCAN+rVV10 was typically 35 to 45% narrower than by G₀W₀ in our tests."], "values": {"mean_charges_e": {"C": 0.8, "H": 0.17, "O": -1.17, "N": -1.3}, "charges_of_unlike_sites_e": {"C1": 1.65, "C2": 0.52, "C3": 0.39, "C4": 0.44, "C5": 1.8, "C6": -0.02, "H1": 0.12, "H2": 0.06, "H3": 0.03, "H4": 0.51, "H5": 0.52, "H6": 0.02, "H7": 0.04, "H8": 0.03, "O1": -1.23, "O2": -1.15, "O3": -1.14, "N1": -1.25, "N2": -1.36}, "mean_basin_volumes_Å3": {"C": 7.7, "H": 5.4, "O": 15.5, "N": 15.8}}, "structure": {"cell": {"a": 5.942, "b": 7.65, "c": 8.323, "alpha": 114.27, "beta": 93.39, "gamma": 94.26}, "sites": [["C", "2i", 0.0422, 0.2592, 0.1443], ["C", "2i", 0.0669, 0.8208, 0.596], ["C", "2i", 0.0924, 0.8196, 0.7588], ["C", "2i", 0.3852, 0.4418, 0.154], ["C", "2i", 0.3942, 0.9651, 0.7154], ["C", "2i", 0.4173, 0.4452, 0.7125], ["H", "2i", 0.0778, 0.2385, 0.5014], ["H", "2i", 0.2885, 0.5331, 0.1103], ["H", "2i", 0.2943, 0.3868, 0.7752], ["H", "2i", 0.298, 0.9095, 0.1395], ["H", "2i", 0.3342, 0.9233, 0.3559], ["H", "2i", 0.3334, 0.5366, 0.6614], ["H", "2i", 0.4386, 0.3264, 0.0376], ["H", "2i", 0.4732, 0.3257, 0.6012], ["O", "2i", 0.0145, 0.7569, 0.0054], ["O", "2i", 0.2374, 0.3547, 0.2395], ["O", "2i", 0.306, 0.9146, 0.8379], ["N", "2i", 0.2557, 0.913, 0.5681], ["N", "2i", 0.4005, 0.9425, 0.2522]], "relaxed_in": "r²SCAN+rVV10", "starting_structure": "a measured one from the Crystallography Open Database"}, "ground_state": {"method": "r²SCAN+rVV10", "program": "our DFT code", "energy_above_hull_meV_per_atom": 221, "magnetic_order": "none"}, "notes_on_the_results": {"notes": ["The remaining notes are on the crystal's structure and ground state.", "Its volume ends 6% smaller than in the measured structure from which it began. The calculation leaves out thermal and zero-point expansion."]}, "run_times": {"this_property": ["Our DFT code, r²SCAN+rVV10 single point with Bader charges (38 atoms, 140 k-points): 57 s on 16 vCPUs (Intel Xeon)."]}}